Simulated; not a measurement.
{"formula": "TlBi2", "space_group": "P6/mmm", "property": "surface energy and work function", "of": {"face": "(0 0 0 1)", "terminations": ["Tl, with 2 Bi at 1.68 Å beneath it as cut", "2 Bi, with Tl at 1.69 Å beneath it as cut"]}, "method": {"name": "r²SCAN+rVV10 on a slab", "program": "dft", "known_error": "In our r²SCAN tests, work functions were 0.2 eV too low on average and up to 0.7 (37 faces of 16 crystals), and five elements' mean surface energies within 21% of measurement; compounds' are untested."}, "notes": ["The surface stress is rough: in our test on one face of a metal, it went from 0.8 to 1.9 N/m with the mesh and the thickness.", "The cut breaks 21.6 Tl–Bi (3.68 Å), 7.2 Bi–Bi (3.37 Å) and 3.6 Tl–Tl (3.37 Å) bonds per nm², for the two new faces together.", "The slab's two sides differ, so its energy and stress are their means, and any pair of numbers is in the order of the terminations.", "The slab is bare and stoichiometric. A learned potential (PET-OMat) chose its cut and starting positions, from which r²SCAN+rVV10 relaxed it, with its middle held. A reconstruction may have been missed, and no other thickness was tried.", "The values leave out spin–orbit coupling."], "structure": {"cell": {"a": 5.666, "c": 3.369}, "sites": [["Tl", "1a", 0, 0, 0], ["Bi", "2d", "1/3", "2/3", 0.5]], "relaxed_in": "r²SCAN+rVV10", "starting_structure": "a calculated one from the Materials Project", "slab": {"atoms": 15, "thickness_A": 16.8, "surface_cell": {"a": 5.67, "b": 5.67, "gamma": 120.0}}}, "values": {"mean_surface_energy_J_per_m2": 0.48, "work_function_eV": [3.44, 3.92], "mean_tensile_surface_stress_averaged_over_directions_N_per_m": 0.0, "outer_atoms_move_out_from_slab_middle_A": [{"Tl": -0.24}, {"Bi": -0.18}]}, "ground_state": {"method": "r²SCAN+rVV10", "program": "dft", "energy_above_hull_meV_per_atom": 18, "magnetic_order": "none"}, "notes_on_the_results": {"notes": ["Another cut of this face gives 0.48 J/m²."]}, "run_times": {"this_property": ["The learned potential PET-OMat, first guess at the structure, which DFT may not use (3 atoms): 7 s on 4 vCPUs (AMD EPYC).", "The learned potential PET-OMat, screening and relaxations of candidate slabs, 4 runs (at most 112 atoms): from 29 s (1 face) to 2.1 min (11 faces) on 16 vCPUs (AMD EPYC), summing to 3.6 min.", "r²SCAN+rVV10 relaxation in a fixed cell, 5 runs (cell with vacuum): from 14 s (15 atoms, 49 k-points, 4 steps) to 62 s (30 atoms, 28 k-points, 7 steps) on 16 vCPUs (AMD EPYC), summing to 2.6 min.", "r²SCAN+rVV10 single point, 7 runs: from 12 s (15 atoms, 100 k-points, cell with vacuum) to 44 s (30 atoms, 60 k-points, cell with vacuum) on 16 vCPUs, summing to 2.4 min.", "r²SCAN+rVV10 single point, 3 runs (3 atoms): from 11 s (2,000 k-points) to 39 s (2,400 k-points) on 4 vCPUs (Intel Xeon), summing to 83 s.", "Together these used 2.4 vCPU-hours.", "These runs were for 5 cuts of its faces together."]}}